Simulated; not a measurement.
{"material": "amorphous Zr₉₁La₉ oxide", "nominal_atomic_percent": {"La": 3.05, "O": 66.16, "Zr": 30.8}, "how_its_cells_were_made": "The learned potential PET-MAD-S 1.6 cooled 6 melts of about 100 atoms (starting temperature 3700 to 4300 K) at 82 to 250 K/ps, with its pressure corrected to DFT's, to 45% of their starting temperature, and then to 300 K in a few ps. VASP, in r²SCAN+rVV10 without spin, then relaxed each glass's atoms and volume at 0 K. Springs kept the hot anions from pairing. So fast a quench leaves more disorder than a real glass has, and the composition may really crystallise or unmix.", "cell": "Number 2 of 6. One cell's values scatter about the glass's.", "atoms_in_the_cell": {"La": 2, "O": 65, "Zr": 31}, "structure": {"method": "A learned potential's quench, last relaxed in r²SCAN+rVV10 by our DFT code.", "cubic_cell_side_angstrom": 10.727, "positions_angstrom": {"La": [[4.35, 7.11, 8.94], [1.42, 9.13, 7.45]], "O": [[4.08, 5.03, 4.59], [6.64, 3.0, 3.69], [8.87, 5.53, 1.35], [5.71, 5.26, 10.6], [1.4, 6.95, 8.27], [1.44, 0.42, 8.84], [3.43, 9.17, 8.58], [10.54, 2.51, 1.22], [7.99, 0.91, 8.42], [5.0, 10.67, 0.2], [9.98, 8.2, 2.3], [1.73, 9.76, 3.29], [5.05, 2.67, 5.84], [5.6, 1.99, 9.5], [2.2, 10.68, 5.67], [0.83, 5.13, 6.51], [3.66, 7.62, 0.56], [0.13, 6.89, 4.76], [1.27, 2.1, 4.35], [4.6, 7.84, 3.02], [7.83, 8.55, 7.13], [4.03, 1.13, 7.51], [1.95, 2.97, 6.78], [7.56, 8.77, 4.53], [8.54, 6.45, 3.94], [9.89, 3.88, 3.55], [0.86, 7.35, 0.13], [9.43, 6.65, 7.27], [1.85, 1.5, 1.95], [10.36, 9.45, 5.74], [6.07, 6.05, 7.77], [3.2, 4.28, 1.78], [2.48, 8.03, 5.52], [7.01, 0.71, 5.72], [6.73, 5.51, 5.42], [7.92, 10.39, 0.14], [8.93, 4.13, 5.94], [8.71, 7.74, 10.05], [10.31, 1.54, 6.17], [4.06, 2.05, 3.58], [4.71, 10.62, 5.2], [8.47, 5.27, 9.46], [3.33, 5.8, 6.93], [10.52, 10.3, 0.83], [6.8, 3.54, 7.49], [2.45, 10.27, 0.49], [5.98, 10.15, 8.09], [10.33, 2.21, 9.49], [9.58, 0.18, 3.31], [6.33, 5.39, 2.75], [0.6, 4.94, 1.38], [4.11, 3.84, 8.23], [4.55, 10.31, 2.69], [5.22, 2.56, 1.28], [6.17, 8.1, 10.18], [7.04, 0.48, 2.35], [9.86, 9.68, 8.54], [3.0, 2.03, 10.42], [1.4, 4.66, 4.03], [7.96, 2.93, 0.32], [0.29, 4.78, 9.36], [7.02, 8.04, 1.91], [1.7, 7.08, 2.63], [5.19, 8.02, 5.47], [2.97, 5.2, 9.93]], "Zr": [[0.14, 3.5, 5.52], [4.86, 4.02, 3.01], [8.01, 4.44, 4.09], [3.54, 9.2, 4.32], [9.94, 0.91, 8.05], [3.69, 0.26, 9.26], [0.39, 0.18, 4.52], [0.92, 1.1, 0.06], [1.14, 3.28, 2.55], [4.49, 3.67, 10.22], [7.82, 9.38, 9.04], [6.13, 1.66, 7.49], [10.36, 6.71, 9.2], [3.16, 1.72, 5.73], [9.22, 7.83, 5.57], [7.88, 5.23, 7.49], [2.11, 6.12, 5.22], [6.83, 1.39, 0.35], [3.72, 1.07, 1.61], [2.35, 6.06, 0.97], [6.34, 7.17, 3.9], [9.68, 3.92, 0.08], [6.0, 1.09, 3.99], [5.17, 8.8, 1.22], [5.05, 4.67, 6.5], [6.34, 9.48, 6.18], [1.17, 8.92, 1.47], [10.4, 6.27, 2.84], [8.69, 9.78, 1.97], [7.36, 6.42, 0.29], [2.04, 4.65, 8.11]]}}, "density": {"method": "The volume that VASP's r²SCAN+rVV10 gave after the learned potential's quench.", "known_error": "It was 4% from the measured density (root mean square) in 45 oxide glasses and dense films.", "g_per_cm3": 5.58}, "thermal_conductivity": {"method": "Calculated by the harmonic theory of Allen and Feldman, in r²SCAN+rVV10 without spin, by our plane-wave PAW DFT code. That relaxed the cell's atoms again at its volume, to 0.003 eV/Å, and found its force constants by perturbation theory, at 500 eV and Γ. They were interpolated to 4×4×4 wavevectors, with the long-ranged forces of the Born charges. A mode's diffusivity sums its couplings to the others by the heat flux, and we gave that sum's delta function a Gaussian's standard deviation of 1.1 meV, which is four spacings of the lower half of the modes. The modes have Bose–Einstein statistics, and the structure is frozen at every temperature. Anharmonicity, the long free paths of sound waves, any electrons' heat and a film's interfaces are left out.", "known_error": "It usually reads low, and it failed its check on films. For about 55 bulk oxide glasses at room temperature, it gave a median 0.8 of the measured value, and 0.65 to 1.1 for eight in ten. About a quarter of those were measured as diffusivities, which we multiplied by our own heat capacities. For 19 oxide and nitride films the median was 0.8 too, but that range was 0.5 to 1.6, and it predicted the changes between one laboratory's films no better than assuming none. In–Zn and In–Ga–Zn oxides read 0.45 to 0.75, and no oxide of Hf or Zr could be checked. Other temperatures are nearly unchecked, and the cold values can be much lower still, as Si₃N₄'s was at 100 K.", "at_300_k_w_per_m_k": 1.05, "along_x_y_and_z_at_300_k_w_per_m_k": [1.09, 1.05, 1.01], "by_temperature_w_per_m_k": {"100 K": 0.504, "150 K": 0.72, "200 K": 0.872, "250 K": 0.978, "300 K": 1.05, "400 K": 1.14, "500 K": 1.19, "600 K": 1.22}}, "dielectric_response": {"method": "Perturbation theory in r²SCAN+rVV10 by our DFT code, on a shifted 2×2×2 mesh, with the ions' part from the harmonic modes at Γ. One soft mode can dominate that part in a cell.", "known_error": "These weren't themselves checked against measurements. In 356 oxide cells both constants were a median 2% above those of a method in VASP, whose static constant erred by about 25% against measured oxides. That one was 1.6 to 1.8 times too high for five of nine films with much La or Zr, and only 0.4 to 0.6 of the four highest measured constants, those of Nb₂O₅, SrTa₂O₆, LaLuO₃ and a bismuth borate.", "electronic_dielectric_constant": 4.73, "static_dielectric_constant": 23.6, "mean_born_charges_e": {"La": 4.39, "O": -2.61, "Zr": 5.18}}, "notes_on_the_results": {"remarks": ["2 of the 6 melts showed Bragg peaks at first, and ended amorphous only when cooled again, faster."]}, "run_times": ["r²SCAN+rVV10 relaxation, perturbation theory with a field and Allen–Feldman sums in our DFT code (98 atoms): 603 s on 16 vCPUs (AMD EPYC)."]}